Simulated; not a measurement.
{"material": "β-Al₀.₂₅In₀.₂₅Ga₁.₅O₃/β-Ga₂O₃ on β-In₀.₂₅Ga₁.₇₅O₃(010)", "family": "junctions of β-Ga₂O₃'s alloys", "design": {"substrate": "beta-In0.25Ga1.75O3", "face": "010", "first": "beta-Al0.25In0.25Ga1.5O3", "second": "beta-Ga2O3"}, "junction": "β-Al₀.₂₅In₀.₂₅Ga₁.₅O₃/β-Ga₂O₃ on β-In₀.₂₅Ga₁.₇₅O₃(010)", "structure": "β-gallia", "substrate": "β-In₀.₂₅Ga₁.₇₅O₃", "face": "(010)", "method": {"program": "dft", "version": "0.2.0 for most permittivities and relaxations of superlattices", "settings": "PAW at 520 eV. Each layer is relaxed in r²SCAN as a strained bulk crystal. Its band edges are those of a dielectric-dependent hybrid, which is PBE0 with its share of exact exchange set once to the inverse of the layer's electronic permittivity in r²SCAN. r²SCAN adds the shifts from a finer k-mesh and from spin–orbit coupling. The potentials at the atoms of an r²SCAN superlattice line up the two layers, whose middles are held while the interfaces relax, and the barriers are the mean of its two interfaces'."}, "check_against_measurements": {"summary": "The barrier for electrons was compared with 10 measured junctions of β-(Al,Ga)₂O₃ on β-Ga₂O₃ (Bhuiyan et al., 2020, 2021 and 2023; Wakabayashi et al., 2018), each a valence offset from photoemission plus measured gaps, with up to 52% Al, which was rounded to eighths. Its mean error was 0.07 eV in a value and 0.12 eV in a change between two junctions, but nine of the ten come from one laboratory and are uncertain by 0.15 to 0.2 eV, and four are on (100), which isn't offered here since its calculated value depends by up to 0.2 eV on where the alloy's cell is cut. The barrier for holes, on which the type of alignment rests, failed its check, and the face's effect, alloys with In or more Al, other substrates and the gaps are unchecked.", "properties": {"barrier for electrons": {"bar": "met", "least_change_taken_as_resolved": "0.2 eV"}}, "failed": {"barrier for holes": "an error in a change of 0.133 eV, against a bar of 0.06 and 0.125 for predicting no change"}}, "warnings": "An alloy is one small ordered cell, the interfaces are undoped, and the atoms don't vibrate. Whether a layer could be grown, or would relax its strain, separate or take another structure, is untested.", "definitions": "The barrier for electrons is the second layer's conduction edge less the first's, and that for holes is the first's valence edge less the second's. Of the four methods, the last is the result, and the only one that the check against measurements speaks of. The substrate only sets the lattice in the plane. Strain is positive under tension, against a lattice that in an alloy is interpolated linearly between calculated ones.", "barriers_from_the_first_layer_into_the_second_eV": {"r²SCAN": {"electrons": -0.038, "holes": 0.025}, "HSE06": {"electrons": -0.012, "holes": 0.028}, "dielectric-dependent hybrid": {"electrons": -0.034, "holes": -0.013}, "that hybrid with spin–orbit coupling": {"electrons": -0.035, "holes": -0.013}}, "calculated_alignment": "between straddling and staggered, as one barrier is under 0.1 eV", "layers": [{"material": "β-Al₀.₂₅In₀.₂₅Ga₁.₅O₃", "is_an_ordered_model_of_an_alloy": true, "strains_along_the_cell_vectors_in_the_plane_percent": [0.39, 0.45], "principal_strains_in_the_plane_percent": [0.39, 0.47], "strain_along_the_growth_percent": -0.37, "mean_bonds_A": {"In–O": 2.142, "Ga–O": 2.012, "Al–O": 1.955, "Ga–O in tetrahedra": 1.849}, "electronic_permittivity_r2scan": 3.71, "share_of_exact_exchange": 0.269, "orbitals_of_the_edges_r2scan": {"valence": {"O 2p": 0.985, "Ga 3d": 0.011}, "conduction": {"O 2s": 0.301, "O 2p": 0.036, "In 5s": 0.123, "Ga 4s": 0.487, "Ga 4p": 0.015, "Al 3s": 0.038}}, "gap_eV": {"r²SCAN": 2.879, "HSE06": 3.994, "dielectric-dependent hybrid": 4.903, "that hybrid with spin–orbit coupling": 4.904}, "structure_before_relaxing_A": {"symbols": ["O", "O", "O", "O", "O", "O", "O", "O", "O", "O", "O", "O", "In", "Ga", "Ga", "Al", "Ga", "Ga", "Ga", "Ga"], "cell": [[5.861, 0.0, 0.0], [-2.865968, 12.101253, 0.0], [0.0, 0.0, 3.062118]], "positions": [[0.171825, 1.996707, 0.0], [2.803931, 2.093517, 0.0], [0.084757, 6.002222, 0.0], [2.910275, 6.099032, 0.0], [0.191102, 10.007736, 0.0], [2.823207, 10.104546, 0.0], [4.343259, 0.048405, 1.531059], [1.624086, 3.95711, 1.531059], [4.256191, 4.05392, 1.531059], [-1.261159, 8.047333, 1.531059], [1.370947, 8.144143, 1.531059], [-1.348227, 12.052848, 1.531059], [3.046217, 4.114426, 0.0], [-0.051185, 7.986827, 0.0], [1.381799, 1.9362, 1.531059], [1.613233, 10.165053, 1.531059], [4.401558, 1.089113, 0.0], [-1.406526, 11.01214, 0.0], [0.026458, 4.961514, 1.531059], [2.968574, 7.139739, 1.531059]]}, "structure_after_relaxing_A": {"symbols": ["O", "O", "O", "O", "O", "O", "O", "O", "O", "O", "O", "O", "In", "Ga", "Ga", "Al", "Ga", "Ga", "Ga", "Ga"], "cell": [[5.861, 0.0, 0.0], [-2.865968, 12.101253, 0.0], [0.0, 0.0, 3.05869]], "positions": [[0.118882, 1.827857, 0.0], [2.748949, 1.941681, 0.0], [0.154572, 6.098239, 0.0], [2.960139, 6.291649, 0.0], [0.220635, 10.036973, 0.0], [2.751893, 10.131927, 0.0], [4.322012, -0.067623, 1.529345], [1.510065, 3.881232, 1.529345], [4.425271, 4.067736, 1.529345], [-1.201031, 8.122378, 1.529345], [1.405554, 8.273928, 1.529345], [-1.390455, 11.960681, 1.529345], [3.026121, 4.137736, 0.0], [0.008582, 8.051583, 0.0], [1.314118, 1.795564, 1.529345], [1.587281, 10.187492, 1.529345], [4.348342, 0.959591, 0.0], [-1.441797, 10.936823, 0.0], [0.071319, 5.063125, 1.529345], [3.009872, 7.31396, 1.529345]]}}, {"material": "β-Ga₂O₃", "is_an_ordered_model_of_an_alloy": false, "strains_along_the_cell_vectors_in_the_plane_percent": [0.9, 1.49], "principal_strains_in_the_plane_percent": [0.76, 1.83], "strain_along_the_growth_percent": -0.78, "mean_bonds_A": {"Ga–O": 2.008, "Ga–O in tetrahedra": 1.852}, "electronic_permittivity_r2scan": 3.8, "share_of_exact_exchange": 0.263, "orbitals_of_the_edges_r2scan": {"valence": {"O 2p": 0.986, "Ga 4p": 0.006, "Ga 3d": 0.007}, "conduction": {"O 2s": 0.313, "O 2p": 0.008, "Ga 4s": 0.662, "Ga 4p": 0.017}}, "gap_eV": {"r²SCAN": 2.866, "HSE06": 4.009, "dielectric-dependent hybrid": 4.856, "that hybrid with spin–orbit coupling": 4.856}, "structure_before_relaxing_A": {"symbols": ["O", "O", "O", "O", "O", "O", "O", "O", "O", "O", "O", "O", "Ga", "Ga", "Ga", "Ga", "Ga", "Ga", "Ga", "Ga"], "cell": [[5.861, 0.0, 0.0], [-2.865968, 12.101253, 0.0], [0.0, 0.0, 3.015658]], "positions": [[0.171825, 1.996707, 0.0], [2.803931, 2.093517, 0.0], [0.084757, 6.002222, 0.0], [2.910275, 6.099032, 0.0], [0.191102, 10.007736, 0.0], [2.823207, 10.104546, 0.0], [4.343259, 0.048405, 1.507829], [1.624086, 3.95711, 1.507829], [4.256191, 4.05392, 1.507829], [-1.261159, 8.047333, 1.507829], [1.370947, 8.144143, 1.507829], [-1.348227, 12.052848, 1.507829], [3.046217, 4.114426, 0.0], [-0.051185, 7.986827, 0.0], [1.381799, 1.9362, 1.507829], [1.613233, 10.165053, 1.507829], [4.401558, 1.089113, 0.0], [-1.406526, 11.01214, 0.0], [0.026458, 4.961514, 1.507829], [2.968574, 7.139739, 1.507829]]}, "structure_after_relaxing_A": {"symbols": ["O", "O", "O", "O", "O", "O", "O", "O", "O", "O", "O", "O", "Ga", "Ga", "Ga", "Ga", "Ga", "Ga", "Ga", "Ga"], "cell": [[5.861, 0.0, 0.0], [-2.865968, 12.101253, 0.0], [0.0, 0.0, 3.015224]], "positions": [[0.172199, 1.965587, 0.0], [2.815532, 2.104829, -0.0], [0.084537, 6.007767, -0.0], [2.910495, 6.093486, 0.0], [0.1795, 9.996424, 0.0], [2.822833, 10.135666, -0.0], [4.343479, 0.042859, 1.507612], [1.612484, 3.945798, 1.507612], [4.255817, 4.085039, 1.507612], [-1.260785, 8.016214, 1.507612], [1.382548, 8.155455, 1.507612], [-1.348447, 12.058394, 1.507612], [3.028705, 4.136178, -0.0], [-0.033673, 7.965075, 0.0], [1.399311, 1.914449, 1.507612], [1.595721, 10.186804, 1.507612], [4.404574, 1.095142, -0.0], [-1.409542, 11.006111, 0.0], [0.023442, 4.955484, 1.507612], [2.97159, 7.145769, 1.507612]]}}], "superlattice": {"thicknesses_A": {"β-Al₀.₂₅In₀.₂₅Ga₁.₅O₃": 10.7, "β-Ga₂O₃": 10.6}, "atoms_held": [2, 5, 9, 12, 16, 19, 22, 25, 29, 32, 36, 39, 44, 47, 50, 53, 58, 61, 64, 67, 71, 74, 78, 81, 85, 88, 93, 96, 100, 103, 107, 110, 113, 116, 121, 124, 127, 130, 135, 138], "structure_before_relaxing_A": {"symbols": ["O", "O", "O", "O", "O", "O", "O", "O", "O", "O", "O", "O", "O", "O", "O", "O", "O", "O", "O", "O", "O", "O", "O", "O", "O", "O", "O", "O", "O", "O", "O", "O", "O", "O", "O", "O", "O", "O", "O", "O", "O", "O", "In", "In", "In", "In", "Ga", "Ga", "Ga", "Ga", "Ga", "Ga", "Al", "Al", "Al", "Al", "Ga", "Ga", "Ga", "Ga", "Ga", "Ga", "Ga", "Ga", "Ga", "Ga", "Ga", "Ga", "Ga", "Ga", "O", "O", "O", "O", "O", "O", "O", "O", "O", "O", "O", "O", "O", "O", "O", "O", "O", "O", "O", "O", "O", "O", "O", "O", "O", "O", "O", "O", "O", "O", "O", "O", "O", "O", "O", "O", "O", "O", "O", "O", "O", "O", "Ga", "Ga", "Ga", "Ga", "Ga", "Ga", "Ga", "Ga", "Ga", "Ga", "Ga", "Ga", "Ga", "Ga", "Ga", "Ga", "Ga", "Ga", "Ga", "Ga", "Ga", "Ga", "Ga", "Ga", "Ga", "Ga", "Ga", "Ga"], "cell": [[5.861, 0.0, 0.0], [-2.865968, 12.101253, 0.0], [0.0, 0.0, 21.258699]], "positions": [[0.118882, 1.827857, 0.0], [0.118882, 1.827857, 3.05869], [0.118882, 1.827857, 6.11738], [0.118882, 1.827857, 9.17607], [2.748949, 1.941681, 3.05869], [2.748949, 1.941681, 6.11738], [2.748949, 1.941681, 9.17607], [0.154572, 6.098239, 0.0], [0.154572, 6.098239, 3.05869], [0.154572, 6.098239, 6.11738], [0.154572, 6.098239, 9.17607], [2.960139, 6.291649, 3.05869], [2.960139, 6.291649, 6.11738], [2.960139, 6.291649, 9.17607], [0.220635, 10.036973, 0.0], [0.220635, 10.036973, 3.05869], [0.220635, 10.036973, 6.11738], [0.220635, 10.036973, 9.17607], [2.751893, 10.131927, 3.05869], [2.751893, 10.131927, 6.11738], [2.751893, 10.131927, 9.17607], [1.456044, 12.03363, 1.529345], [1.456044, 12.03363, 4.588035], [1.456044, 12.03363, 7.646725], [1.510065, 3.881232, 1.529345], [1.510065, 3.881232, 4.588035], [1.510065, 3.881232, 7.646725], [1.510065, 3.881232, 10.705415], [4.425271, 4.067736, 1.529345], [4.425271, 4.067736, 4.588035], [4.425271, 4.067736, 7.646725], [-1.201031, 8.122378, 1.529345], [-1.201031, 8.122378, 4.588035], [-1.201031, 8.122378, 7.646725], [-1.201031, 8.122378, 10.705415], [1.405554, 8.273928, 1.529345], [1.405554, 8.273928, 4.588035], [1.405554, 8.273928, 7.646725], [-1.390455, 11.960681, 1.529345], [-1.390455, 11.960681, 4.588035], [-1.390455, 11.960681, 7.646725], [-1.390455, 11.960681, 10.705415], [3.026121, 4.137736, 0.0], [3.026121, 4.137736, 3.05869], [3.026121, 4.137736, 6.11738], [3.026121, 4.137736, 9.17607], [0.008582, 8.051583, 3.05869], [0.008582, 8.051583, 6.11738], [0.008582, 8.051583, 9.17607], [1.314118, 1.795564, 1.529345], [1.314118, 1.795564, 4.588035], [1.314118, 1.795564, 7.646725], [1.587281, 10.187492, 1.529345], [1.587281, 10.187492, 4.588035], [1.587281, 10.187492, 7.646725], [1.587281, 10.187492, 10.705415], [4.348342, 0.959591, 0.0], [4.348342, 0.959591, 3.05869], [4.348342, 0.959591, 6.11738], [4.348342, 0.959591, 9.17607], [-1.441797, 10.936823, 3.05869], [-1.441797, 10.936823, 6.11738], [-1.441797, 10.936823, 9.17607], [0.071319, 5.063125, 1.529345], [0.071319, 5.063125, 4.588035], [0.071319, 5.063125, 7.646725], [3.009872, 7.31396, 1.529345], [3.009872, 7.31396, 4.588035], [3.009872, 7.31396, 7.646725], [3.009872, 7.31396, 10.705415], [0.172199, 1.965587, 12.213027], [0.172199, 1.965587, 15.228251], [0.172199, 1.965587, 18.243475], [2.815532, 2.104829, 12.213027], [2.815532, 2.104829, 15.228251], [2.815532, 2.104829, 18.243475], [2.815532, 2.104829, 0.0], [0.084537, 6.007767, 12.213027], [0.084537, 6.007767, 15.228251], [0.084537, 6.007767, 18.243475], [2.910495, 6.093486, 12.213027], [2.910495, 6.093486, 15.228251], [2.910495, 6.093486, 18.243475], [2.910495, 6.093486, 0.0], [0.1795, 9.996424, 12.213027], [0.1795, 9.996424, 15.228251], [0.1795, 9.996424, 18.243475], [2.822833, 10.135666, 12.213027], [2.822833, 10.135666, 15.228251], [2.822833, 10.135666, 18.243475], [2.822833, 10.135666, 0.0], [4.343479, 0.042859, 10.705415], [4.343479, 0.042859, 13.720639], [4.343479, 0.042859, 16.735863], [4.343479, 0.042859, 19.751087], [1.612484, 3.945798, 13.720639], [1.612484, 3.945798, 16.735863], [1.612484, 3.945798, 19.751087], [4.255817, 4.085039, 10.705415], [4.255817, 4.085039, 13.720639], [4.255817, 4.085039, 16.735863], [4.255817, 4.085039, 19.751087], [-1.260785, 8.016214, 13.720639], [-1.260785, 8.016214, 16.735863], [-1.260785, 8.016214, 19.751087], [1.382548, 8.155455, 10.705415], [1.382548, 8.155455, 13.720639], [1.382548, 8.155455, 16.735863], [1.382548, 8.155455, 19.751087], [-1.348447, 12.058394, 13.720639], [-1.348447, 12.058394, 16.735863], [-1.348447, 12.058394, 19.751087], [3.028705, 4.136178, 12.213027], [3.028705, 4.136178, 15.228251], [3.028705, 4.136178, 18.243475], [-0.033673, 7.965075, 12.213027], [-0.033673, 7.965075, 15.228251], [-0.033673, 7.965075, 18.243475], [-0.033673, 7.965075, 0.0], [1.399311, 1.914449, 10.705415], [1.399311, 1.914449, 13.720639], [1.399311, 1.914449, 16.735863], [1.399311, 1.914449, 19.751087], [1.595721, 10.186804, 13.720639], [1.595721, 10.186804, 16.735863], [1.595721, 10.186804, 19.751087], [4.404574, 1.095142, 12.213027], [4.404574, 1.095142, 15.228251], [4.404574, 1.095142, 18.243475], [-1.409542, 11.006111, 12.213027], [-1.409542, 11.006111, 15.228251], [-1.409542, 11.006111, 18.243475], [-1.409542, 11.006111, 0.0], [0.023442, 4.955484, 10.705415], [0.023442, 4.955484, 13.720639], [0.023442, 4.955484, 16.735863], [0.023442, 4.955484, 19.751087], [2.97159, 7.145769, 13.720639], [2.97159, 7.145769, 16.735863], [2.97159, 7.145769, 19.751087]]}, "structure_after_relaxing_A": {"symbols": ["O", "O", "O", "O", "O", "O", "O", "O", "O", "O", "O", "O", "O", "O", "O", "O", "O", "O", "O", "O", "O", "O", "O", "O", "O", "O", "O", "O", "O", "O", "O", "O", "O", "O", "O", "O", "O", "O", "O", "O", "O", "O", "In", "In", "In", "In", "Ga", "Ga", "Ga", "Ga", "Ga", "Ga", "Al", "Al", "Al", "Al", "Ga", "Ga", "Ga", "Ga", "Ga", "Ga", "Ga", "Ga", "Ga", "Ga", "Ga", "Ga", "Ga", "Ga", "O", "O", "O", "O", "O", "O", "O", "O", "O", "O", "O", "O", "O", "O", "O", "O", "O", "O", "O", "O", "O", "O", "O", "O", "O", "O", "O", "O", "O", "O", "O", "O", "O", "O", "O", "O", "O", "O", "O", "O", "O", "O", "Ga", "Ga", "Ga", "Ga", "Ga", "Ga", "Ga", "Ga", "Ga", "Ga", "Ga", "Ga", "Ga", "Ga", "Ga", "Ga", "Ga", "Ga", "Ga", "Ga", "Ga", "Ga", "Ga", "Ga", "Ga", "Ga", "Ga", "Ga"], "cell": [[5.861, 0.0, 0.0], [-2.865968, 12.101253, 0.0], [0.0, 0.0, 21.258699]], "positions": [[0.130276, 1.887164, 0.014783], [0.114023, 1.843951, 3.068698], [0.118882, 1.827857, 6.11738], [0.121365, 1.874448, 9.175547], [2.748557, 1.94875, 3.072396], [2.748949, 1.941681, 6.11738], [2.758653, 1.957948, 9.171372], [0.11762, 6.045158, -0.011774], [0.150445, 6.086551, 3.055078], [0.154572, 6.098239, 6.11738], [0.124097, 6.049335, 9.199542], [2.958153, 6.284127, 3.07086], [2.960139, 6.291649, 6.11738], [2.939454, 6.271648, 9.151051], [0.201869, 10.020173, 0.062196], [0.22011, 10.038561, 3.064607], [0.220635, 10.036973, 6.11738], [0.214336, 10.029746, 9.179878], [2.753256, 10.129325, 3.073044], [2.751893, 10.131927, 6.11738], [2.751092, 10.14557, 9.159811], [1.459431, 12.044647, 1.541874], [1.456044, 12.03363, 4.588035], [1.455402, 12.037423, 7.648077], [1.521086, 3.882333, 1.523858], [1.510065, 3.881232, 4.588035], [1.519075, 3.881785, 7.660213], [1.561354, 3.911423, 10.798182], [4.422981, 4.042131, 1.511335], [4.425271, 4.067736, 4.588035], [4.415993, 4.06359, 7.667593], [-1.201161, 8.098552, 1.542765], [-1.201031, 8.122378, 4.588035], [-1.197876, 8.111487, 7.650429], [-1.230003, 8.067098, 10.696567], [1.396952, 8.260104, 1.546906], [1.405554, 8.273928, 4.588035], [1.401109, 8.269295, 7.64941], [-1.386522, 11.99037, 1.553663], [-1.390455, 11.960681, 4.588035], [-1.390686, 11.972295, 7.641379], [-1.372735, 12.00945, 10.678649], [3.036893, 4.141772, -0.03683], [3.031226, 4.140017, 3.052269], [3.026121, 4.137736, 6.11738], [3.036444, 4.142181, 9.224808], [0.009938, 8.040849, 3.062222], [0.008582, 8.051583, 6.11738], [-0.000207, 8.020157, 9.185202], [1.320116, 1.823453, 1.548007], [1.314118, 1.795564, 4.588035], [1.31935, 1.812756, 7.641898], [1.575375, 10.18553, 1.565258], [1.587281, 10.187492, 4.588035], [1.585178, 10.185767, 7.642096], [1.577383, 10.184907, 10.668333], [4.36893, 1.000948, 0.035575], [4.347784, 0.970599, 3.06989], [4.348342, 0.959591, 6.11738], [4.362949, 0.974887, 9.168278], [-1.443163, 10.939057, 3.063742], [-1.441797, 10.936823, 6.11738], [-1.440267, 10.950587, 9.16944], [0.068857, 5.041658, 1.532077], [0.071319, 5.063125, 4.588035], [0.070898, 5.051236, 7.6466], [3.003132, 7.312215, 1.547665], [3.009872, 7.31396, 4.588035], [3.00804, 7.312825, 7.643062], [2.985476, 7.238545, 10.708037], [0.158831, 1.899217, 12.20888], [0.172199, 1.965587, 15.228251], [0.170909, 1.918354, 18.239861], [2.806065, 2.07524, 12.209954], [2.815532, 2.104829, 15.228251], [2.804408, 2.085464, 18.246963], [2.756542, 1.962557, 0.022489], [0.112404, 6.061854, 12.23282], [0.084537, 6.007767, 15.228251], [0.109026, 6.05145, 18.215755], [2.917919, 6.122425, 12.184664], [2.910495, 6.093486, 15.228251], [2.920243, 6.116519, 18.26687], [2.941486, 6.265442, 0.04445], [0.195127, 10.01278, 12.1673], [0.1795, 9.996424, 15.228251], [0.183356, 10.003323, 18.235173], [2.78365, 10.137563, 12.14034], [2.822833, 10.135666, 15.228251], [2.821743, 10.119076, 18.252179], [2.783501, 10.128095, 0.090163], [4.32588, -0.04305, 10.701549], [4.336936, 0.031805, 13.726025], [4.343479, 0.042859, 16.735863], [4.332355, 0.014135, 19.747855], [1.609069, 3.943664, 13.723104], [1.612484, 3.945798, 16.735863], [1.563951, 3.91575, 19.654584], [4.337301, 4.073961, 10.857406], [4.259021, 4.098641, 13.742884], [4.255817, 4.085039, 16.735863], [4.341043, 4.066432, 19.598661], [-1.264051, 8.036884, 13.719247], [-1.260785, 8.016214, 16.735863], [-1.235972, 8.072487, 19.75485], [1.400742, 8.24214, 10.692317], [1.388467, 8.168905, 13.719384], [1.382548, 8.155455, 16.735863], [1.384045, 8.19189, 19.757609], [-1.358413, 12.030865, 13.70437], [-1.348447, 12.058394, 16.735863], [-1.375001, 12.002634, 19.770316], [3.021374, 4.128483, 12.261212], [3.028705, 4.136178, 15.228251], [3.018899, 4.132943, 18.202072], [-0.021883, 8.007772, 12.216228], [-0.033673, 7.965075, 15.228251], [-0.026259, 7.995929, 18.232547], [-0.008546, 8.014268, 0.009632], [1.352991, 1.848646, 10.690703], [1.391774, 1.886636, 13.709512], [1.399311, 1.914449, 16.735863], [1.359246, 1.850188, 19.757714], [1.604555, 10.189536, 13.703329], [1.595721, 10.186804, 16.735863], [1.606211, 10.189971, 19.779423], [4.381839, 1.047635, 12.192561], [4.404574, 1.095142, 15.228251], [4.390329, 1.083972, 18.248541], [-1.42876, 10.973326, 12.193295], [-1.409542, 11.006111, 15.228251], [-1.41344, 10.993364, 18.237799], [-1.428427, 10.962834, 0.032936], [0.044794, 5.007531, 10.733935], [0.025541, 4.969571, 13.715487], [0.023442, 4.955484, 16.735863], [0.045109, 5.004026, 19.714815], [2.974903, 7.148722, 13.715075], [2.97159, 7.145769, 16.735863], [2.990948, 7.224395, 19.74385]]}}, "run_times": ["r²SCAN relaxation of a strained layer in the DFT code, 2 runs (20 atoms): 35 to 42 s each on 16 vCPUs (AMD EPYC, Intel Xeon).", "r²SCAN bands and permittivity of a strained layer in the DFT code, 2 runs (20 atoms): 77 to 106 s each on 16 vCPUs (AMD EPYC).", "r²SCAN, HSE06, dielectric-dependent hybrid and spin–orbit levels of a strained layer in the DFT code, 2 runs (20 atoms): 85 to 98 s each on 16 vCPUs (AMD EPYC).", "r²SCAN relaxation of the superlattice (140 atoms): 120 s on 16 vCPUs (AMD EPYC)."]}